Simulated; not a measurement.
{"formula": "Na3Tl3AgCl8", "space_group": "C2/m", "property": "magnetic ordering temperature, exchange couplings and magnons", "method": {"name": "r²SCAN+rVV10 fit to collinear orders' energies, with a classical Monte Carlo", "program": "The DFT code and UppASD 6.0.2", "known_error": "Our tests had too few crystals with such spins to give its error."}, "notes": ["These values belong to the calculated collinear order, which may well not be the real one, and another order would have others.", "The couplings are from the energies of collinear orders, with the relaxed crystal held. 10 runs were made, in cells of up to 30 atoms. The k-meshes have 24 to 30 points.", "The model leaves out anisotropy, which can hold a collinear order against a small gain.", "The Curie–Weiss temperature is much rougher than an ordering temperature, and can have the wrong sign where couplings compete.", "A coupling's neighbours are the number of such pairs that an atom of its first site has, on average.", "With the same couplings, quantum spins S would have mean-field and Curie–Weiss temperatures (S + 1)/S times as large as these classical ones.", "The values leave out spin–orbit coupling.", "The remaining notes are on the crystal's structure and ground state.", "Without a U, the gap in r²SCAN+rVV10 of a compound with moments on an open d shell can be several times too narrow.", "r²SCAN+rVV10 can choose the wrong magnetic order, or give one to a crystal that really has none."], "caution": "Some of these results are doubtful; see the notes after them.", "values": {"neel_temperature_K": null, "mean_field_temperature_K": null, "curie_weiss_temperature_K": -24, "model_keeps_the_order": false, "magnon_bandwidth_meV": null, "mean_spins_with_what_they_induce_μB": {"Ag": 1.0}, "chief_couplings": [{"pair": "Ag–Ag", "distance_Å": 7.98, "neighbours": 4, "spins": "opposed", "J_meV": -0.95}, {"pair": "Ag–Ag", "distance_Å": 8.08, "neighbours": 2, "spins": "parallel", "J_meV": -0.83}, {"pair": "Ag–Ag", "distance_Å": 8.69, "neighbours": 2, "spins": "parallel", "J_meV": -0.09}, {"pair": "Ag–Ag", "distance_Å": 8.71, "neighbours": 4, "spins": "opposed", "J_meV": -0.14}]}, "structure": {"cell": {"a": 13.766, "b": 8.075, "c": 8.687, "beta": 121.9}, "sites": [["Na", "2a", 0, 0, 0], ["Na", "4e", 0.25, 0.25, 0], ["Tl", "2d", 0, 0.5, 0.5], ["Tl", "4f", 0.25, 0.25, 0.5], ["Ag", "2b", 0, 0.5, 0], ["Cl", "4i", 0.2361, 0, 0.2082], ["Cl", "4i", 0.29, 0, 0.8139], ["Cl", "8j", 0.0134, 0.2555, 0.7943]], "relaxed_in": "r²SCAN+rVV10", "starting_structure": "a calculated one from the Alexandria database"}, "ground_state": {"method": "r²SCAN+rVV10", "program": "dft", "energy_above_hull_meV_per_atom": 82, "magnetic_order": "antiferromagnetic"}, "notes_on_the_results": {"notes": ["They are fitted to E = −Σ J e·e over pairs of unit vectors, so a positive J favours parallel spins. There are 4 couplings, out to 8.7 Å, which take in those of longer bonds. The fit misses the energies by 0.06 meV per spin, where those energies span 4.4 meV per spin. So large a misfit could hide weak couplings that matter, so the results are rough. Divalent silver is like divalent copper, for which KCuF₃ came out over four times too warm, and it has hardly been tested here.", "All of one atom's couplings add up to: Ag +2.52 meV. In such a sum each counts as positive where it favours this order. In the model, parallel spins lie 4.4 meV per spin above this order, with the structure held.", "Cooled in UppASD, the model ends in a spiral or canted state, 0.20 meV per spin below this order. That gain is 13.5% of the cooled state's energy. In that state the Ag–Ag pairs at 7.98 Å that are opposed in this order have a mean cosine of −0.65, and the Ag–Ag pairs at 8.08 Å that are parallel in this order have a mean cosine of −0.14.", "In a classical Monte Carlo (UppASD) the cooled state orders at 4.8 K, against 11 K in mean field. Since that state isn't the collinear order that was calculated, neither of its temperatures is given as a value.", "The remaining notes are on the crystal's structure and ground state.", "The ground state's band edges weren't searched for again with spin–orbit coupling, so its gap with that may be too wide."]}, "run_times": {"this_property": ["r²SCAN+rVV10 single point, 10 runs (30 atoms, spin-polarised): from 18 s to 43 s (both of those: 24 k-points) on 16 vCPUs (Intel Xeon), summing to 4.9 min.", "UppASD, classical Heisenberg Monte Carlo temperature scan with the model's ground state (2 spins and 12 couplings per cell, supercells of some thousands of spins): 35 s on 16 vCPUs (AMD EPYC).", "Together these used 88 vCPU-minutes."]}}